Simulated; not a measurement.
{"formula": "LiAc2IrO6", "space_group": "R-3", "property": "a calculation that gave no result", "of": {"calculation": "magnetocrystalline anisotropy", "settings": {"functional": "r2SCAN", "self-consistent": false}}, "method": {"name": "magnetocrystalline anisotropy, for the crystal as relaxed in r²SCAN", "program": "dft"}, "notes": ["The remaining notes are on the crystal's structure and ground state.", "The magnetic orders were compared without spin–orbit coupling, which is strong on Ir, and can change which is lowest.", "r²SCAN can choose the wrong magnetic order, or give one to a crystal that really has none."], "caution": "The crystal's structure or ground state is in some doubt; see the notes after the results.", "structure": {"cell": {"a": 5.702, "c": 13.526}, "sites": [["Li", "3a", 0, 0, 0], ["Ac", "6c", 0, 0, 0.25], ["Ir", "3b", 0, 0, 0.5], ["O", "18f", 0.0085, 0.4544, 0.2477]], "relaxed_in": "r²SCAN", "starting_structure": "a calculated one from the Alexandria database"}, "ground_state": {"method": "r²SCAN", "program": "dft", "energy_above_hull_meV_per_atom": 0, "magnetic_order": "ferromagnetic"}, "notes_on_the_results": {"notes": ["The anisotropy is not settled, since second variation couldn't be solved, and self-consistent runs alone aren't made for an order of so low a symmetry. The finest k-mesh has 168 points, with a smearing of 0.1 eV.", "The remaining notes are on the crystal's structure and ground state.", "The crystal's relaxation began in space group C2/m with 10 atoms in the primitive cell, and didn't keep that symmetry, though it ended within 0.03 Å of some that it had lacked.", "Without a U, the gap in r²SCAN of a compound with moments on an open d shell can be several times too narrow.", "By the formula's charges, its Ir has four 5d electrons, and in an octahedron spin–orbit coupling usually leaves such an ion with no moment (J = 0). So the real crystal may well have no moments on Ir, and no order of them. In our tests K₂OsBr₆ and Ba₂YIrO₆ kept their moments even with the coupling, though both are really non-magnetic (Warzanowski et al., doi:10.1103/PhysRevB.108.125120, 2023; and Hammerath et al., arXiv:1707.06027, 2017)."]}, "run_times": {"this_calculation": ["r²SCAN single point with force-theorem magnetic anisotropy, stopped by an error (20 atoms, 168 k-points, spin-polarised): 3.2 min on 16 vCPUs (Intel Xeon).", "r²SCAN single point (20 atoms, 168 k-points, spin-polarised): 1.8 min on 16 vCPUs (Intel Xeon).", "pymatgen, Ewald sums of magnetic dipoles: 1 s on 4 vCPUs (Intel Xeon).", "Together these used 80 vCPU-minutes."]}}